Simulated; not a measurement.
{"material": "YRh₂ on Si(111)", "family": "metallic compounds on silicon and germanium", "design": {"semiconductor": "Si", "face": "(111)", "contact": "YRh2"}, "name": "YRh₂ on Si(111)", "semiconductor": "Si", "semiconductor_face": "(111)", "contact": "YRh2", "contact_structure": "relaxed from COD 1537870", "contact_space_group": "Fd-3m", "spin": "none, so any magnetic order is left out", "terminating_element": null, "segregated_element": null, "method": "Periodic cells of alternating semiconductor and contact, each with two interfaces and its own orientation of the contact, which takes the strain. The learned potential PET-MAD chose each cell's endings and arrangement. Our DFT code then relaxed all but the semiconductor's middle in r²SCAN (PAW, 480 eV). A barrier joins r²SCAN's Fermi level to the bulk's HSE06 band edges through the electrostatic potential in that middle, with spin–orbit coupling in the valence edge. It and the interface energy are means of the cell's two interfaces. The interface energy is against the bulk semiconductor and the strained contact, whose strain energy is the learned potential's, at the chemical potentials given, which are in the middle of any range that is left free, and against the pure element for any added atoms. That with no reservoir has each cell at the potentials that favour it least, of those that the two crystals allow. A relaxation has settled once its forces are under 0.12 eV/Å and the next step promises under 0.03 eV, or once they are under 0.35 eV/Å and two steps have gained under 0.03 eV.", "check_against_measurements": {"summary": "This method failed its comparison with measurements on such contacts. Against published barriers of 12 compound contacts on Si and Ge, half of them sputtered nitrides and most with one reading, it was 0.30 eV off (root mean square). The difference between two contacts was 0.36 eV off, which is worse than the 0.26 eV of predicting none, and had the right sign in only 7 of 18 pairs that differ by 0.2 eV or more. Three of the nitrides, including the worst miss, had an amorphous layer at the interface, which the calculation lacks, but it fails without them too. SiGe and interface energies are unchecked. So these values are this method's, and aren't known to be a real contact's.", "properties": {}}, "notes": ["every interface is clean and at 0 K; the search lets the outer 3 to 4 Å of each crystal mix, which for a reactive metal can take up most or all of the contact, as that may be only 11 Å thick", "the search is short and can miss the lowest arrangement, and the barriers have no image lowering or band bending", "the k-mesh is shifted to leave out the zone's centre, so states at a band's very edge aren't sampled; a negative barrier means that the Fermi level lies in the band, and its size is rough", "VASP supplied the band edges' small steps from the k-mesh to the true extrema, and the spin–orbit shift"], "caution": "Some of these results are doubtful; see the notes after them.", "electron_barrier_eV": 0.56, "hole_barrier_eV": 0.56, "hse06_band_gap_eV": 1.12, "interface_energy_J_per_m2": -1.08, "interface_energy_with_no_reservoir_J_per_m2": -0.94, "values_are": "means over the cells", "cells_without_a_result": 0, "barrier_standard_error_eV": 0.1, "barrier_standard_error_is": "from the 0.14 eV by which such a contact's cells usually scatter", "chemical_potentials_against_the_elements_eV": {"Si": 0.0, "Y": -1.18, "Rh": -0.59}, "cells": [{"contact_face": "(111)", "contact_strains_percent": [-4.0, -4.0], "area_angstrom2": 89.7, "formula": "Rh56Si110Y26", "electron_barrier_eV": 0.59, "hole_barrier_eV": 0.53, "interface_energy_J_per_m2": -1.03, "rough_electron_barriers_at_the_semiconductors_upper_and_lower_faces_from_the_field_in_its_middle_eV": [0.72, 0.46], "depth_of_the_deepest_atom_whose_bonding_differs_from_the_bulks_angstrom": 3.9, "k_mesh": [4, 4, 1], "largest_force_eV_per_angstrom": 0.081, "relaxation_settled": true, "thickest_mixed_layer_angstrom": 3.4, "contact_atoms": 82, "contact_atoms_over_3.6_angstrom_from_the_semiconductors": 37, "structure_from_the_learned_potential": {"lattice_angstrom": [[-1.923, 9.993, 0.0], [-7.693, -6.662, 0.0], [0.877, 3.422, 38.842]], "species": ["Y", "Y", "Y", "Y", "Rh", "Rh", "Rh", "Rh", "Y", "Y", "Y", "Y", "Si", "Rh", "Si", "Rh", "Si", "Si", "Si", "Rh", "Rh", "Rh", "Rh", "Si", "Rh", "Si", "Si", "Si", "Rh", "Rh", "Rh", "Si", "Y", "Si", "Y", "Si", "Rh", "Rh", "Si", "Si", "Si", "Si", "Si", "Si", "Si", "Si", "Si", "Si", "Si", "Si", "Si", "Si", "Si", "Si", "Si", "Si", "Si", "Si", "Si", "Si", "Si", "Si", "Si", "Si", "Si", "Si", "Si", "Si", "Si", "Si", "Si", "Si", "Si", "Si", "Si", "Si", "Si", "Si", "Si", "Si", "Si", "Si", "Si", "Si", "Si", "Si", "Si", "Si", "Si", "Si", "Si", "Si", "Si", "Si", "Si", "Si", "Si", "Si", "Si", "Si", "Si", "Si", "Si", "Si", "Si", "Si", "Si", "Si", "Si", "Si", "Si", "Si", "Si", "Si", "Si", "Si", "Si", "Si", "Si", "Si", "Si", "Si", "Si", "Si", "Si", "Si", "Si", "Rh", "Rh", "Si", "Si", "Si", "Rh", "Rh", "Rh", "Rh", "Rh", "Si", "Rh", "Si", "Si", "Si", "Si", "Si", "Y", "Y", "Y", "Y", "Rh", "Rh", "Rh", "Rh", "Y", "Y", "Y", "Y", "Rh", "Rh", "Rh", "Rh", "Rh", "Rh", "Rh", "Rh", "Rh", "Rh", "Rh", "Rh", "Y", "Y", "Y", "Y", "Rh", "Rh", "Rh", "Rh", "Y", "Y", "Y", "Y", "Rh", "Rh", "Rh", "Rh", "Rh", "Rh", "Rh", "Rh", "Rh", "Rh", "Rh", "Rh"], "cartesian_positions_angstrom": [[-6.349, 1.349, -15.774], [-2.543, 4.706, -15.874], [-5.257, -3.639, -15.842], [-1.564, -0.411, -15.817], [-7.309, -1.408, -15.225], [-4.457, 6.872, -15.108], [-8.305, 3.546, -15.093], [-3.358, 1.869, -14.906], [-8.164, -4.226, -14.846], [-4.461, -0.813, -14.483], [-1.481, 7.519, -14.445], [-5.414, 3.976, -14.258], [-8.458, -1.75, -13.239], [-3.139, 5.553, -13.081], [-9.607, 3.419, -13.047], [-6.197, -2.714, -13.023], [-5.55, 6.688, -12.961], [-2.798, 3.237, -12.958], [-2.446, 0.693, -12.919], [-3.79, 8.359, -12.803], [-6.901, 0.038, -12.751], [-7.379, 2.897, -12.456], [-4.593, 1.881, -12.147], [-5.841, -4.791, -12.095], [-0.694, 2.213, -12.029], [-5.252, -1.037, -11.586], [-2.379, 6.84, -11.296], [-8.011, 1.144, -10.942], [-2.199, 9.3, -10.745], [-4.561, -3.064, -10.725], [-3.298, -0.222, -10.689], [-2.617, 2.068, -10.657], [-4.303, 4.829, -10.514], [-6.065, 2.625, -10.504], [-7.879, -2.068, -10.412], [-4.231, 7.767, -10.177], [-6.056, 0.374, -9.894], [-7.572, 4.367, -9.894], [-5.658, -3.35, -8.504], [-7.687, -6.647, -8.462], [-2.062, 3.277, -8.406], [-3.78, -0.02, -8.358], [-5.856, 3.413, -8.198], [-7.662, -0.009, -8.162], [-3.817, 6.8, -8.048], [-7.672, -2.299, -7.508], [-5.687, 1.152, -7.49], [-1.896, 1.101, -7.48], [-3.872, 4.503, -7.479], [-1.839, 7.867, -7.434], [-3.904, -2.182, -7.401], [-7.796, 4.529, -7.441], [-7.693, -2.221, -5.104], [-1.923, 7.773, -5.104], [-5.77, 1.11, -5.104], [-7.693, 4.442, -5.104], [-1.923, 1.11, -5.104], [-3.846, 4.442, -5.104], [-3.846, -2.221, -5.104], [-5.77, -1.11, -4.318], [-7.693, 2.221, -4.318], [-3.846, 2.221, -4.318], [-5.77, 5.552, -4.318], [-7.693, -4.442, -4.318], [-1.923, 5.552, -4.318], [-1.923, -1.11, -4.318], [-5.77, -1.11, -1.963], [-7.693, 2.221, -1.963], [-3.846, 2.221, -1.963], [-5.77, 5.552, -1.963], [-7.693, -4.442, -1.963], [-1.923, 5.552, -1.963], [-1.923, -1.11, -1.963], [-3.846, 0.0, -1.178], [-5.77, 3.331, -1.178], [-1.923, 3.331, -1.178], [-3.846, 6.662, -1.178], [-5.77, -3.331, -1.178], [-7.693, 0.0, -1.178], [-1.923, 9.993, -1.178], [-3.846, 0.0, 1.178], [-5.77, 3.331, 1.178], [-1.923, 3.331, 1.178], [-3.846, 6.662, 1.178], [-5.77, -3.331, 1.178], [-7.693, 0.0, 1.178], [-1.923, 9.993, 1.178], [-1.923, 1.11, 1.963], [-3.846, 4.442, 1.963], [-7.693, -2.221, 1.963], [-1.923, 7.773, 1.963], [-3.846, -2.221, 1.963], [-5.77, 1.11, 1.963], [-7.693, 4.442, 1.963], [-1.923, 1.11, 4.318], [-3.846, 4.442, 4.318], [-7.693, -2.221, 4.318], [-1.923, 7.773, 4.318], [-3.846, -2.221, 4.318], [-5.77, 1.11, 4.318], [-7.693, 4.442, 4.318], [-7.693, -4.442, 5.104], [-1.923, 5.552, 5.104], [-5.77, -1.11, 5.104], [-7.693, 2.221, 5.104], [-1.923, -1.11, 5.104], [-3.846, 2.221, 5.104], [-5.77, 5.552, 5.104], [-7.651, -4.412, 7.406], [-5.773, -1.072, 7.393], [-3.81, 2.268, 7.437], [-7.716, 2.163, 7.454], [-1.947, -1.173, 7.471], [-5.766, 5.561, 7.568], [-1.914, 5.636, 7.625], [-0.034, 0.006, 8.111], [-3.837, 0.03, 8.133], [-5.795, 3.263, 8.2], [-1.837, 3.364, 8.248], [-5.782, -3.254, 8.246], [-7.6, -0.002, 8.466], [-3.914, 6.678, 8.537], [-5.804, 2.319, 10.346], [-6.255, -2.325, 10.376], [-1.681, 2.345, 10.382], [-0.384, 0.236, 10.385], [-4.354, 0.179, 10.391], [-0.931, 4.651, 10.472], [-6.789, 0.125, 10.809], [-4.261, 7.004, 11.037], [-1.499, 6.804, 11.162], [-8.113, 4.457, 11.365], [-3.732, 2.299, 11.552], [-4.513, -1.723, 11.92], [-2.666, 8.572, 12.014], [-6.76, -3.483, 12.34], [-6.232, 3.461, 12.34], [-4.152, 4.787, 12.379], [-1.117, 1.357, 12.497], [-1.676, 3.75, 12.506], [-7.968, 1.736, 12.601], [-3.011, 0.033, 12.628], [-5.479, 0.981, 12.693], [-6.471, 5.923, 12.714], [-7.367, -0.95, 13.71], [-4.38, 7.507, 14.128], [-8.432, 4.186, 14.289], [-3.581, 2.576, 14.384], [-4.494, -0.224, 14.55], [-9.212, 1.325, 14.626], [-5.404, 4.898, 14.623], [-0.722, 3.151, 14.651], [-5.458, -2.945, 15.376], [-6.488, 1.908, 15.406], [-2.476, 5.33, 15.437], [-1.627, 0.305, 15.445], [-7.394, -4.671, 16.927], [-3.527, -1.348, 16.932], [-8.334, 0.306, 16.988], [-4.512, 3.667, 16.951], [-7.84, -2.175, 16.906], [-4.022, 1.147, 16.975], [-8.823, 2.802, 16.956], [-4.966, 6.152, 16.969], [-2.085, 2.835, 17.014], [-5.936, -0.514, 16.925], [-3.043, 7.803, 16.937], [-6.899, 4.505, 16.914], [-2.576, 5.319, 18.676], [-6.414, 2.005, 18.637], [-1.608, 0.317, 18.656], [-5.45, -3.014, 18.624], [-8.348, 4.231, 19.174], [-4.486, 7.527, 19.223], [-7.382, -0.81, 19.186], [-3.534, 2.566, 19.213], [-0.643, 3.099, 19.768], [-4.49, -0.239, 19.756], [-1.602, 8.095, 19.754], [-5.455, 4.783, 19.807], [-7.371, 3.115, 21.411], [-3.532, 6.418, 21.559], [-6.388, -1.907, 21.406], [-2.573, 1.429, 21.435], [-5.924, -4.389, 21.457], [-2.073, -1.072, 21.44], [-6.88, 0.612, 21.387], [-3.051, 3.93, 21.538], [-0.156, 0.61, 21.45], [-3.99, -2.729, 21.533], [-1.13, 5.582, 21.452], [-4.965, 2.279, 21.433]]}, "structure_relaxed_in_r2scan": {"lattice_angstrom": [[-1.923, 9.993, 0.0], [-7.693, -6.662, 0.0], [0.914, 3.393, 38.898]], "species": ["Y", "Y", "Y", "Y", "Rh", "Rh", "Rh", "Rh", "Y", "Y", "Y", "Y", "Si", "Rh", "Si", "Rh", "Si", "Si", "Si", "Rh", "Rh", "Rh", "Rh", "Si", "Rh", "Si", "Si", "Si", "Rh", "Rh", "Rh", "Si", "Y", "Si", "Y", "Si", "Rh", "Rh", "Si", "Si", "Si", "Si", "Si", "Si", "Si", "Si", "Si", "Si", "Si", "Si", "Si", "Si", "Si", "Si", "Si", "Si", "Si", "Si", "Si", "Si", "Si", "Si", "Si", "Si", "Si", "Si", "Si", "Si", "Si", "Si", "Si", "Si", "Si", "Si", "Si", "Si", "Si", "Si", "Si", "Si", "Si", "Si", "Si", "Si", "Si", "Si", "Si", "Si", "Si", "Si", "Si", "Si", "Si", "Si", "Si", "Si", "Si", "Si", "Si", "Si", "Si", "Si", "Si", "Si", "Si", "Si", "Si", "Si", "Si", "Si", "Si", "Si", "Si", "Si", "Si", "Si", "Si", "Si", "Si", "Si", "Si", "Si", "Si", "Si", "Si", "Si", "Si", "Rh", "Rh", "Si", "Si", "Si", "Rh", "Rh", "Rh", "Rh", "Rh", "Si", "Rh", "Si", "Si", "Si", "Si", "Si", "Y", "Y", "Y", "Y", "Rh", "Rh", "Rh", "Rh", "Y", "Y", "Y", "Y", "Rh", "Rh", "Rh", "Rh", "Rh", "Rh", "Rh", "Rh", "Rh", "Rh", "Rh", "Rh", "Y", "Y", "Y", "Y", "Rh", "Rh", "Rh", "Rh", "Y", "Y", "Y", "Y", "Rh", "Rh", "Rh", "Rh", "Rh", "Rh", "Rh", "Rh", "Rh", "Rh", "Rh", "Rh"], "cartesian_positions_angstrom": [[-6.356, 1.388, -15.775], [-2.574, 4.751, -15.859], [-5.278, -3.608, -15.848], [-1.561, -0.396, -15.847], [-7.353, -1.412, -15.28], [-4.498, 6.914, -15.177], [-8.343, 3.558, -15.149], [-3.374, 1.915, -14.972], [-8.188, -4.217, -14.909], [-4.455, -0.78, -14.501], [-1.467, 7.57, -14.385], [-5.45, 4.002, -14.223], [-8.468, -1.77, -13.246], [-3.183, 5.594, -13.124], [-9.634, 3.486, -13.056], [-6.166, -2.668, -13.066], [-5.545, 6.721, -12.994], [-2.864, 3.29, -12.991], [-2.457, 0.738, -12.971], [-3.809, 8.404, -12.828], [-6.939, 0.054, -12.767], [-7.413, 2.93, -12.476], [-4.595, 1.902, -12.133], [-5.915, -4.748, -12.082], [-0.742, 2.374, -12.154], [-5.237, -0.972, -11.611], [-2.388, 6.856, -11.319], [-8.032, 1.144, -10.931], [-2.173, 9.3, -10.769], [-4.578, -3.024, -10.76], [-3.282, -0.191, -10.682], [-2.57, 2.081, -10.698], [-4.359, 4.886, -10.541], [-6.096, 2.636, -10.532], [-7.758, -2.139, -10.386], [-4.212, 7.805, -10.171], [-6.072, 0.384, -9.89], [-7.541, 4.401, -9.9], [-5.618, -3.384, -8.514], [-7.682, -6.69, -8.461], [-2.052, 3.243, -8.411], [-3.784, -0.039, -8.352], [-5.86, 3.384, -8.202], [-7.648, -0.041, -8.147], [-3.837, 6.79, -8.054], [-7.651, -2.354, -7.511], [-5.688, 1.128, -7.468], [-1.895, 1.06, -7.485], [-3.873, 4.482, -7.488], [-1.84, 7.828, -7.439], [-3.921, -2.195, -7.394], [-7.812, 4.487, -7.437], [-7.693, -2.221, -5.104], [-1.923, 7.773, -5.104], [-5.77, 1.11, -5.104], [-7.693, 4.442, -5.104], [-1.923, 1.11, -5.104], [-3.846, 4.442, -5.104], [-3.846, -2.221, -5.104], [-5.77, -1.11, -4.318], [-7.693, 2.221, -4.318], [-3.846, 2.221, -4.318], [-5.77, 5.552, -4.318], [-7.693, -4.442, -4.318], [-1.923, 5.552, -4.318], [-1.923, -1.11, -4.318], [-5.77, -1.11, -1.963], [-7.693, 2.221, -1.963], [-3.846, 2.221, -1.963], [-5.77, 5.552, -1.963], [-7.693, -4.442, -1.963], [-1.923, 5.552, -1.963], [-1.923, -1.11, -1.963], [-3.846, 0.0, -1.178], [-5.77, 3.331, -1.178], [-1.923, 3.331, -1.178], [-3.846, 6.662, -1.178], [-5.77, -3.331, -1.178], [-7.693, 0.0, -1.178], [-1.923, 9.993, -1.178], [-3.846, 0.0, 1.178], [-5.77, 3.331, 1.178], [-1.923, 3.331, 1.178], [-3.846, 6.662, 1.178], [-5.77, -3.331, 1.178], [-7.693, 0.0, 1.178], [-1.923, 9.993, 1.178], [-1.923, 1.11, 1.963], [-3.846, 4.442, 1.963], [-7.693, -2.221, 1.963], [-1.923, 7.773, 1.963], [-3.846, -2.221, 1.963], [-5.77, 1.11, 1.963], [-7.693, 4.442, 1.963], [-1.923, 1.11, 4.318], [-3.846, 4.442, 4.318], [-7.693, -2.221, 4.318], [-1.923, 7.773, 4.318], [-3.846, -2.221, 4.318], [-5.77, 1.11, 4.318], [-7.693, 4.442, 4.318], [-7.693, -4.442, 5.104], [-1.923, 5.552, 5.104], [-5.77, -1.11, 5.104], [-7.693, 2.221, 5.104], [-1.923, -1.11, 5.104], [-3.846, 2.221, 5.104], [-5.77, 5.552, 5.104], [-7.676, -4.4, 7.408], [-5.779, -1.063, 7.392], [-3.828, 2.258, 7.425], [-7.705, 2.177, 7.448], [-1.936, -1.173, 7.47], [-5.768, 5.58, 7.558], [-1.903, 5.63, 7.632], [-0.022, 0.019, 8.103], [-3.83, 0.022, 8.126], [-5.793, 3.293, 8.187], [-1.88, 3.335, 8.258], [-5.796, -3.245, 8.241], [-7.595, 0.021, 8.426], [-3.902, 6.666, 8.531], [-5.77, 2.334, 10.328], [-6.258, -2.33, 10.382], [-1.603, 2.36, 10.402], [-0.362, 0.233, 10.382], [-4.354, 0.217, 10.382], [-0.933, 4.642, 10.617], [-6.779, 0.139, 10.759], [-4.246, 6.963, 11.006], [-1.493, 6.852, 11.099], [-8.105, 4.427, 11.396], [-3.68, 2.332, 11.535], [-4.446, -1.766, 11.836], [-2.658, 8.577, 12.002], [-6.749, -3.47, 12.353], [-6.188, 3.455, 12.337], [-4.138, 4.823, 12.393], [-1.077, 1.312, 12.548], [-1.656, 3.665, 12.588], [-7.948, 1.742, 12.585], [-3.01, 0.033, 12.6], [-5.493, 1.004, 12.702], [-6.47, 5.889, 12.696], [-7.394, -0.954, 13.596], [-4.369, 7.493, 14.066], [-8.398, 4.171, 14.32], [-3.618, 2.567, 14.376], [-4.476, -0.212, 14.541], [-9.198, 1.3, 14.627], [-5.413, 4.897, 14.664], [-0.728, 3.139, 14.721], [-5.469, -2.94, 15.33], [-6.508, 1.867, 15.41], [-2.475, 5.32, 15.436], [-1.649, 0.302, 15.417], [-7.4, -4.674, 16.945], [-3.552, -1.35, 16.973], [-8.378, 0.325, 17.111], [-4.517, 3.654, 16.922], [-7.84, -2.161, 16.93], [-4.028, 1.146, 17.007], [-8.84, 2.794, 16.982], [-4.982, 6.149, 16.978], [-2.094, 2.838, 17.035], [-5.967, -0.504, 16.86], [-3.081, 7.805, 16.843], [-6.904, 4.495, 16.929], [-2.58, 5.323, 18.679], [-6.404, 2.01, 18.653], [-1.602, 0.311, 18.644], [-5.448, -3.004, 18.589], [-8.337, 4.223, 19.18], [-4.472, 7.529, 19.22], [-7.351, -0.807, 19.207], [-3.539, 2.572, 19.227], [-0.631, 3.098, 19.782], [-4.469, -0.248, 19.799], [-1.599, 8.091, 19.818], [-5.442, 4.795, 19.846], [-7.362, 3.11, 21.413], [-3.506, 6.424, 21.546], [-6.356, -1.916, 21.384], [-2.559, 1.436, 21.415], [-5.894, -4.386, 21.41], [-2.055, -1.074, 21.452], [-6.87, 0.607, 21.422], [-3.022, 3.923, 21.559], [-0.138, 0.625, 21.478], [-3.955, -2.734, 21.6], [-1.097, 5.584, 21.49], [-4.953, 2.298, 21.457]]}}, {"contact_face": "(111)", "contact_strains_percent": [-4.0, -4.0], "area_angstrom2": 89.7, "formula": "Rh55Si109Y27", "electron_barrier_eV": 0.52, "hole_barrier_eV": 0.6, "interface_energy_J_per_m2": -1.12, "rough_electron_barriers_at_the_semiconductors_upper_and_lower_faces_from_the_field_in_its_middle_eV": [0.63, 0.41], "k_mesh": [4, 4, 1], "largest_force_eV_per_angstrom": 0.191, "relaxation_settled": true, "thickest_mixed_layer_angstrom": 3.2, "contact_atoms": 82, "contact_atoms_over_3.6_angstrom_from_the_semiconductors": 38, "structure_from_the_learned_potential": {"lattice_angstrom": [[-1.923, 9.993, 0.0], [-7.693, -6.662, 0.0], [-3.13, 1.752, 38.765]], "species": ["Y", "Y", "Y", "Y", "Rh", "Rh", "Rh", "Rh", "Y", "Y", "Y", "Y", "Rh", "Si", "Si", "Si", "Rh", "Si", "Si", "Rh", "Rh", "Rh", "Rh", "Si", "Si", "Rh", "Rh", "Y", "Si", "Si", "Rh", "Si", "Si", "Si", "Si", "Si", "Si", "Si", "Si", "Si", "Si", "Si", "Si", "Si", "Si", "Si", "Si", "Si", "Si", "Si", "Si", "Si", "Si", "Si", "Si", "Si", "Si", "Si", "Si", "Si", "Si", "Si", "Si", "Si", "Si", "Si", "Si", "Si", "Si", "Si", "Si", "Si", "Si", "Si", "Si", "Si", "Si", "Si", "Si", "Si", "Si", "Si", "Si", "Si", "Si", "Si", "Si", "Si", "Si", "Si", "Si", "Si", "Si", "Si", "Si", "Si", "Si", "Si", "Si", "Si", "Si", "Si", "Si", "Si", "Si", "Si", "Si", "Si", "Si", "Si", "Si", "Si", "Si", "Si", "Si", "Si", "Si", "Y", "Si", "Y", "Si", "Si", "Rh", "Rh", "Rh", "Si", "Si", "Si", "Si", "Rh", "Rh", "Si", "Rh", "Rh", "Si", "Rh", "Si", "Rh", "Rh", "Si", "Si", "Si", "Si", "Y", "Y", "Y", "Y", "Rh", "Rh", "Rh", "Rh", "Y", "Y", "Y", "Y", "Rh", "Rh", "Rh", "Rh", "Rh", "Rh", "Rh", "Rh", "Rh", "Rh", "Rh", "Rh", "Y", "Y", "Y", "Y", "Rh", "Rh", "Rh", "Rh", "Y", "Y", "Y", "Y", "Rh", "Rh", "Rh", "Rh", "Rh", "Rh", "Rh", "Rh", "Rh", "Rh", "Rh", "Rh"], "cartesian_positions_angstrom": [[-7.255, -4.293, -15.387], [-4.478, 4.218, -15.18], [-3.434, -0.868, -15.122], [-8.05, 0.795, -15.095], [-6.331, -1.486, -14.431], [-3.35, 6.808, -14.453], [-2.328, 1.784, -14.284], [-7.356, 3.66, -14.254], [-1.463, 4.568, -14.05], [-4.506, -3.497, -13.814], [-0.415, -0.44, -13.842], [-5.112, 1.663, -13.464], [-7.488, -4.038, -12.552], [-7.084, -0.396, -12.561], [-2.899, 0.141, -12.435], [-3.951, 5.602, -12.497], [-1.664, 6.538, -12.024], [-2.083, 2.391, -11.96], [-8.236, 4.158, -11.838], [-5.908, 4.414, -11.979], [-2.09, -2.021, -11.961], [-7.384, 1.944, -11.851], [-4.921, -1.253, -11.768], [-5.33, -3.58, -10.983], [-1.795, 8.529, -10.856], [-0.904, 0.526, -10.777], [-3.267, 4.007, -10.771], [-7.909, -2.217, -10.448], [-5.484, 2.851, -10.385], [-6.16, 0.395, -10.426], [-3.792, 1.194, -10.467], [-3.267, 6.376, -10.27], [-3.183, -1.071, -10.174], [-5.72, -3.412, -8.476], [-0.061, 0.037, -8.49], [-2.148, 3.325, -8.512], [-7.549, 0.002, -8.327], [-5.818, 3.315, -8.128], [-3.782, 0.091, -8.165], [-3.796, 6.661, -8.058], [-3.876, -2.208, -7.516], [-1.864, 1.177, -7.476], [-7.716, -2.272, -7.544], [-1.836, 7.838, -7.512], [-7.774, 4.422, -7.515], [-3.88, 4.424, -7.397], [-5.74, 1.101, -7.375], [-7.693, -2.221, -5.104], [-1.923, 7.773, -5.104], [-5.77, 1.11, -5.104], [-7.693, 4.442, -5.104], [-1.923, 1.11, -5.104], [-3.846, 4.442, -5.104], [-3.846, -2.221, -5.104], [-5.77, -1.11, -4.318], [-7.693, 2.221, -4.318], [-3.846, 2.221, -4.318], [-5.77, 5.552, -4.318], [-7.693, -4.442, -4.318], [-1.923, 5.552, -4.318], [-1.923, -1.11, -4.318], [-5.77, -1.11, -1.963], [-7.693, 2.221, -1.963], [-3.846, 2.221, -1.963], [-5.77, 5.552, -1.963], [-7.693, -4.442, -1.963], [-1.923, 5.552, -1.963], [-1.923, -1.11, -1.963], [-3.846, 0.0, -1.178], [-5.77, 3.331, -1.178], [-1.923, 3.331, -1.178], [-3.846, 6.662, -1.178], [-5.77, -3.331, -1.178], [-7.693, 0.0, -1.178], [-1.923, 9.993, -1.178], [-3.846, 0.0, 1.178], [-5.77, 3.331, 1.178], [-1.923, 3.331, 1.178], [-3.846, 6.662, 1.178], [-5.77, -3.331, 1.178], [-7.693, 0.0, 1.178], [-1.923, 9.993, 1.178], [-1.923, 1.11, 1.963], [-3.846, 4.442, 1.963], [-7.693, -2.221, 1.963], [-1.923, 7.773, 1.963], [-3.846, -2.221, 1.963], [-5.77, 1.11, 1.963], [-7.693, 4.442, 1.963], [-1.923, 1.11, 4.318], [-3.846, 4.442, 4.318], [-7.693, -2.221, 4.318], [-1.923, 7.773, 4.318], [-3.846, -2.221, 4.318], [-5.77, 1.11, 4.318], [-7.693, 4.442, 4.318], [-7.693, -4.442, 5.104], [-1.923, 5.552, 5.104], [-5.77, -1.11, 5.104], [-7.693, 2.221, 5.104], [-1.923, -1.11, 5.104], [-3.846, 2.221, 5.104], [-5.77, 5.552, 5.104], [-7.734, -4.46, 7.373], [-1.898, -1.147, 7.434], [-5.835, -1.14, 7.462], [-3.837, 2.263, 7.462], [-1.989, 5.445, 7.485], [-5.724, 5.578, 7.495], [-7.621, 2.24, 7.566], [-3.885, 0.01, 8.067], [-5.819, -3.388, 8.166], [-7.808, -0.059, 8.26], [-9.59, 3.365, 8.249], [-1.877, 3.21, 8.424], [-3.802, 6.658, 8.433], [-5.645, 3.444, 8.486], [-5.769, 0.874, 10.151], [-6.792, -3.694, 10.271], [-2.335, -0.715, 10.34], [-7.51, -5.989, 10.57], [-8.513, -0.312, 10.672], [-1.443, 2.619, 10.744], [-3.328, 6.637, 10.755], [-4.979, 4.011, 10.827], [-5.034, -1.774, 11.122], [-5.575, 6.316, 11.282], [-2.585, 4.522, 11.217], [-7.197, 3.537, 11.374], [-8.824, 1.837, 11.65], [-7.287, -2.115, 11.957], [-3.433, 1.572, 11.876], [-1.083, 0.738, 12.813], [-5.79, 2.092, 12.794], [-3.124, 8.212, 12.982], [-3.487, -0.93, 12.995], [-7.311, 0.235, 13.007], [-6.385, 4.921, 13.064], [-1.883, 6.022, 13.084], [-1.581, 3.178, 13.183], [-6.908, -4.395, 13.251], [-4.189, 3.892, 13.232], [-5.082, -2.693, 13.366], [-8.375, 2.903, 14.333], [-4.527, 6.431, 14.778], [-3.626, 1.326, 14.77], [-7.497, -1.91, 14.992], [-2.678, 4.107, 15.131], [-1.627, -0.843, 15.199], [-6.544, 0.82, 15.229], [-5.633, -4.092, 15.325], [-0.691, 1.813, 15.973], [-5.634, 3.613, 15.961], [-4.547, -1.383, 16.104], [-1.695, 6.99, 16.068], [-3.14, 2.751, 17.45], [-6.986, -0.549, 17.606], [-4.085, 7.762, 17.541], [-7.948, 4.431, 17.544], [-1.24, 4.431, 17.541], [-5.067, 1.102, 17.542], [-2.162, 9.432, 17.598], [-6.038, 6.117, 17.553], [-3.648, 5.244, 17.466], [-7.456, 1.945, 17.599], [-2.644, 0.254, 17.588], [-6.52, -3.07, 17.651], [-1.709, 6.968, 19.266], [-5.566, 3.608, 19.213], [-0.738, 1.931, 19.241], [-4.588, -1.384, 19.297], [-3.623, 1.395, 19.776], [-7.499, -1.934, 19.828], [-4.583, 6.359, 19.767], [-8.416, 3.094, 19.88], [-2.678, 4.165, 20.237], [-6.524, 0.86, 20.4], [-1.698, -0.816, 20.41], [-5.562, -4.17, 20.391], [-4.09, 0.02, 22.115], [-7.964, -3.311, 22.048], [-5.121, 4.997, 22.039], [-8.926, 1.683, 22.084], [-2.192, 1.673, 22.016], [-6.044, -1.613, 22.082], [-3.159, 6.67, 21.998], [-7.032, 3.358, 22.283], [-4.648, 2.493, 21.965], [-8.449, -0.807, 22.025], [-3.63, -2.475, 22.009], [-7.485, -5.801, 22.173]]}, "structure_relaxed_in_r2scan": {"lattice_angstrom": [[-1.923, 9.993, 0.0], [-7.693, -6.662, 0.0], [-2.784, 1.762, 38.88]], "species": ["Y", "Y", "Y", "Y", "Rh", "Rh", "Rh", "Rh", "Y", "Y", "Y", "Y", "Rh", "Si", "Si", "Si", "Rh", "Si", "Si", "Rh", "Rh", "Rh", "Rh", "Si", "Si", "Rh", "Rh", "Y", "Si", "Si", "Rh", "Si", "Si", "Si", "Si", "Si", "Si", "Si", "Si", "Si", "Si", "Si", "Si", "Si", "Si", "Si", "Si", "Si", "Si", "Si", "Si", "Si", "Si", "Si", "Si", "Si", "Si", "Si", "Si", "Si", "Si", "Si", "Si", "Si", "Si", "Si", "Si", "Si", "Si", "Si", "Si", "Si", "Si", "Si", "Si", "Si", "Si", "Si", "Si", "Si", "Si", "Si", "Si", "Si", "Si", "Si", "Si", "Si", "Si", "Si", "Si", "Si", "Si", "Si", "Si", "Si", "Si", "Si", "Si", "Si", "Si", "Si", "Si", "Si", "Si", "Si", "Si", "Si", "Si", "Si", "Si", "Si", "Si", "Si", "Si", "Si", "Si", "Y", "Si", "Y", "Si", "Si", "Rh", "Rh", "Rh", "Si", "Si", "Si", "Si", "Rh", "Rh", "Si", "Rh", "Rh", "Si", "Rh", "Si", "Rh", "Rh", "Si", "Si", "Si", "Si", "Y", "Y", "Y", "Y", "Rh", "Rh", "Rh", "Rh", "Y", "Y", "Y", "Y", "Rh", "Rh", "Rh", "Rh", "Rh", "Rh", "Rh", "Rh", "Rh", "Rh", "Rh", "Rh", "Y", "Y", "Y", "Y", "Rh", "Rh", "Rh", "Rh", "Y", "Y", "Y", "Y", "Rh", "Rh", "Rh", "Rh", "Rh", "Rh", "Rh", "Rh", "Rh", "Rh", "Rh", "Rh"], "cartesian_positions_angstrom": [[-7.471, -4.319, -15.343], [-4.622, 4.066, -15.462], [-3.93, -0.738, -15.058], [-8.208, 0.88, -15.223], [-6.634, -1.518, -14.569], [-3.654, 6.744, -14.565], [-2.661, 1.686, -14.243], [-7.418, 3.613, -14.488], [-1.667, 4.534, -14.079], [-4.567, -3.633, -13.928], [-0.764, -0.475, -13.927], [-5.317, 2.201, -12.89], [-7.074, -3.704, -12.501], [-7.457, -0.269, -12.743], [-3.227, 0.183, -12.348], [-4.031, 5.354, -12.71], [-2.056, 6.479, -11.919], [-1.612, 2.214, -12.095], [-7.676, 4.272, -12.178], [-5.614, 4.951, -11.074], [-2.75, -2.225, -11.821], [-8.155, 1.956, -12.227], [-5.422, -1.14, -11.936], [-5.267, -3.315, -10.869], [-2.558, 8.597, -11.083], [-0.052, 0.768, -10.838], [-2.975, 3.955, -11.036], [-7.975, -2.075, -10.449], [-4.943, 2.742, -10.17], [-6.66, 0.741, -10.658], [-2.904, 1.382, -10.177], [-3.688, 6.139, -10.267], [-3.852, -0.802, -10.289], [-5.718, -3.333, -8.438], [-0.068, 0.061, -8.517], [-2.151, 3.313, -8.529], [-7.629, 0.104, -8.383], [-5.78, 3.349, -8.097], [-3.822, 0.054, -8.114], [-3.803, 6.653, -8.038], [-3.854, -2.218, -7.451], [-1.856, 1.179, -7.491], [-7.726, -2.235, -7.565], [-1.87, 7.874, -7.513], [-7.771, 4.46, -7.55], [-3.844, 4.428, -7.37], [-5.778, 1.11, -7.385], [-7.693, -2.221, -5.104], [-1.923, 7.773, -5.104], [-5.77, 1.11, -5.104], [-7.693, 4.442, -5.104], [-1.923, 1.11, -5.104], [-3.846, 4.442, -5.104], [-3.846, -2.221, -5.104], [-5.77, -1.11, -4.318], [-7.693, 2.221, -4.318], [-3.846, 2.221, -4.318], [-5.77, 5.552, -4.318], [-7.693, -4.442, -4.318], [-1.923, 5.552, -4.318], [-1.923, -1.11, -4.318], [-5.77, -1.11, -1.963], [-7.693, 2.221, -1.963], [-3.846, 2.221, -1.963], [-5.77, 5.552, -1.963], [-7.693, -4.442, -1.963], [-1.923, 5.552, -1.963], [-1.923, -1.11, -1.963], [-3.846, 0.0, -1.178], [-5.77, 3.331, -1.178], [-1.923, 3.331, -1.178], [-3.846, 6.662, -1.178], [-5.77, -3.331, -1.178], [-7.693, 0.0, -1.178], [-1.923, 9.993, -1.178], [-3.846, 0.0, 1.178], [-5.77, 3.331, 1.178], [-1.923, 3.331, 1.178], [-3.846, 6.662, 1.178], [-5.77, -3.331, 1.178], [-7.693, 0.0, 1.178], [-1.923, 9.993, 1.178], [-1.923, 1.11, 1.963], [-3.846, 4.442, 1.963], [-7.693, -2.221, 1.963], [-1.923, 7.773, 1.963], [-3.846, -2.221, 1.963], [-5.77, 1.11, 1.963], [-7.693, 4.442, 1.963], [-1.923, 1.11, 4.318], [-3.846, 4.442, 4.318], [-7.693, -2.221, 4.318], [-1.923, 7.773, 4.318], [-3.846, -2.221, 4.318], [-5.77, 1.11, 4.318], [-7.693, 4.442, 4.318], [-7.693, -4.442, 5.104], [-1.923, 5.552, 5.104], [-5.77, -1.11, 5.104], [-7.693, 2.221, 5.104], [-1.923, -1.11, 5.104], [-3.846, 2.221, 5.104], [-5.77, 5.552, 5.104], [-7.758, -4.449, 7.374], [-1.898, -1.145, 7.429], [-5.822, -1.133, 7.452], [-3.856, 2.268, 7.456], [-1.996, 5.473, 7.483], [-5.731, 5.585, 7.532], [-7.614, 2.263, 7.552], [-3.877, 0.02, 8.088], [-5.84, -3.371, 8.178], [-7.786, -0.029, 8.223], [-9.587, 3.376, 8.257], [-1.912, 3.24, 8.391], [-3.797, 6.673, 8.452], [-5.653, 3.436, 8.524], [-5.733, 0.82, 10.176], [-6.881, -3.665, 10.268], [-2.257, -0.705, 10.298], [-7.417, -5.949, 10.6], [-8.459, -0.237, 10.608], [-1.585, 2.644, 10.69], [-3.235, 6.681, 10.782], [-4.662, 3.771, 10.902], [-5.053, -1.792, 11.106], [-5.434, 6.442, 11.403], [-2.354, 4.675, 11.333], [-7.001, 3.498, 11.303], [-8.694, 1.87, 11.63], [-7.364, -2.061, 11.932], [-3.414, 1.537, 11.867], [-0.976, 0.725, 12.727], [-5.726, 2.085, 12.849], [-3.073, 8.272, 12.963], [-3.428, -0.892, 12.941], [-7.214, 0.252, 13.035], [-6.268, 4.929, 12.98], [-1.8, 6.229, 13.166], [-1.477, 3.085, 13.203], [-6.782, -4.425, 13.216], [-4.089, 3.877, 13.269], [-4.993, -2.69, 13.362], [-8.284, 2.897, 14.326], [-4.444, 6.44, 14.743], [-3.542, 1.308, 14.782], [-7.424, -1.929, 14.952], [-2.578, 4.085, 15.118], [-1.566, -0.832, 15.22], [-6.401, 0.778, 15.261], [-5.512, -4.088, 15.31], [-0.615, 1.798, 15.932], [-5.531, 3.603, 15.913], [-4.477, -1.381, 16.093], [-1.632, 6.968, 16.086], [-3.083, 2.723, 17.431], [-6.928, -0.574, 17.581], [-4.028, 7.742, 17.539], [-7.885, 4.392, 17.45], [-1.191, 4.411, 17.586], [-5.019, 1.092, 17.67], [-2.107, 9.412, 17.635], [-5.974, 6.104, 17.578], [-3.59, 5.232, 17.429], [-7.387, 1.923, 17.493], [-2.586, 0.245, 17.594], [-6.476, -3.078, 17.563], [-1.629, 6.933, 19.275], [-5.47, 3.575, 19.179], [-0.682, 1.912, 19.186], [-4.533, -1.389, 19.287], [-3.536, 1.388, 19.841], [-7.41, -1.936, 19.814], [-4.495, 6.306, 19.782], [-8.279, 3.036, 19.773], [-2.596, 4.145, 20.344], [-6.426, 0.847, 20.503], [-1.652, -0.849, 20.401], [-5.48, -4.171, 20.271], [-3.994, 0.02, 22.194], [-7.849, -3.3, 22.054], [-5.017, 4.97, 22.103], [-8.891, 1.67, 21.994], [-2.084, 1.679, 22.109], [-5.963, -1.572, 22.088], [-3.112, 6.653, 22.045], [-6.942, 3.295, 22.173], [-4.542, 2.49, 22.045], [-8.378, -0.843, 22.071], [-3.568, -2.488, 21.976], [-7.392, -5.797, 21.864]]}}], "notes_on_the_results": {"notes": ["in all of its cells the two crystals have mixed, so the interface isn't abrupt: the barrier there is that of the mixed layer found, and not of the contact's own crystal and face, and the interface energy includes the heat of that reaction, as far as this thin cell and short search let it go", "the search could add or remove atoms at the chemical potentials given, as if from a reservoir, and the interface energy includes what that gained; had the two crystals been their only source, with pure elements left over, the same cells would give −0.94 J/m², or less if those elements reacted in turn"]}, "run_times": ["structure search with the learned potential PET-MAD, 2 runs (191 to 192 atoms): 989 to 1,287 s each on 16 vCPUs (AMD EPYC).", "r²SCAN relaxation in our DFT code, 2 runs (191 to 192 atoms): 281 to 906 s each on 16 vCPUs (AMD EPYC).", "r²SCAN single point in our DFT code (192 atoms): 548 s on 60 vCPUs (Intel Xeon).", "r²SCAN single point in our DFT code (191 atoms): 202 s on 60 vCPUs (Intel Xeon)."]}